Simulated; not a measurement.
{"formula": "MgZn7Se8", "space_group": "F-43m", "property": "point defect", "of": {"defect": "Ta on Mg's site"}, "method": {"name": "HSE06 supercell at one k-point, with the atoms relaxed from where r²SCAN left them after a search in PBEsol, and corrected for its size, with r²SCAN's changes of energy in a larger supercell of 128 atoms", "program": "VASP 6.6.1, with our DFT code for the band gap and the permittivities, and pydefect 0.10.1 for the correction", "known_error": "Twelve levels of V to Ni in five semiconductors, none an oxide or halide, lay 0.2 eV too near the valence band on average and up to 0.75; those tests had no larger supercell, no relaxation in the hybrid and no 4d or 5d guest. This method failed a later check on impurities of many sorts, though it would have passed without the cases in Ge. It missed 11 of 52 measured levels, and we allowed at most a fifth. With each missed one put at a band edge, it was off by 17% of the gap on average, and a guess of mid-gap by 24%. That leaves out 54 more, which it hadn't settled or hadn't been run for. Of the 33 in hosts other than Ge it missed 2, and was off by 9%, against that guess's 24%."}, "notes": ["VASP then relaxed the perfect cell and eight of the defect's structures in HSE06, on the same lattice. The perfect cell's atoms hardly moved. The valence-band top is the perfect cell's highest level, moved by r²SCAN's step from its k-point to the true top, and the gap of 2.5 eV is HSE06's by our DFT code.", "Where Ta has a partly filled d or f shell, its levels are less sure, since its starting structures and spins come from semilocal functionals, and a hybrid too can misplace such a shell.", "Each charge's spin was chosen at a k-point that splits degenerate levels, and in PBEsol unless another came close there, so a higher one may be the true one. Only the nearest neighbours are listed, so longer bonds may be left out.", "Spin–orbit coupling is left out, though it is strong in the 5d shell of Ta, so any level or spin that involves that shell is less sure.", "The remaining notes are on the crystal's structure and ground state.", "The gap in r²SCAN is typically 20 to 30% too narrow, by our tests."], "caution": "Some of these results are doubtful; see the notes after them.", "values": {"host_band_gap_eV": 2.49, "stable_charges": [3, 2, 1, 0], "further_charges_may_be_stable": true, "transition_levels": [{"charges": "+3/+2", "above_valence_band_eV": 0.41, "below_conduction_band_eV": 2.08}, {"charges": "+2/+1", "above_valence_band_eV": 0.96, "below_conduction_band_eV": 1.53}, {"charges": "+1/0", "above_valence_band_eV": null, "below_conduction_band_eV": null}], "capture_of_a_carrier": {"charge_before": 2, "captures": "electron", "zero_phonon_line_eV": 1.53, "relaxation_energy_eV": 0.26, "mean_phonon_energy_meV": 26, "huang_rhys_factor": 10.0, "classical_barrier_to_nonradiative_capture_eV": 1.57, "emission_peak_if_radiative_eV": 1.28, "emission_width_at_300_K_eV": 0.28}}, "structure": {"cell": {"a": 11.402}, "sites": [["Mg", "4a", 0, 0, 0], ["Zn", "4b", 0.5, 0.5, 0.5], ["Zn", "24g", 0, 0.25, 0.25], ["Se", "16e", 0.128, 0.128, 0.128], ["Se", "16e", 0.6251, 0.6251, 0.6251]], "relaxed_in": "r²SCAN", "starting_structure": "an ordered model of a disordered alloy, made by putting other elements into a structure from the Materials Project or the Crystallography Open Database and relaxing it with the learned potential PET-OMat"}, "ground_state": {"method": "r²SCAN", "program": "our DFT code", "energy_above_hull_meV_per_atom": 9, "magnetic_order": "none"}, "notes_on_the_results": {"notes": ["Charges from +3 to −3 were calculated, in a supercell of 64 atoms whose images lie 11.4 Å apart. There, at one mean-value k-point, away from Γ, VASP relaxed 31 defect structures with PBEsol, and then, with r²SCAN, the best at each charge that the defect held. A relaxation stops, often at its first step in the second functional, once it is predicted to gain under 4 meV more in the first or 8 meV in the second, and that gain is counted. One that runs out of steps may have up to 50 meV left. The size correction (after Kumagai and Oba) uses a static permittivity of 9.1.", "With r²SCAN, VASP also relaxed the states that are stable or nearly so in a larger supercell, of 128 atoms whose images lie 16.1 Å apart, and corrected them likewise. That changed their energies by +0.16 eV at +3, +0.08 eV at +2, +0.03 eV at +1 and +0.08 eV at 0. HSE06 wasn't run in that cell, and its energies at those charges are given the same changes.", "As the Fermi level rises through the gap, the defect's charge goes from +3 to +2, then +1, then 0. (+3/+2) lies 0.41 eV above the valence-band top and 2.08 eV below the conduction-band bottom. (+2/+1) lies 0.96 eV above the valence-band top and 1.53 eV below the conduction-band bottom. (+1/0) isn't settled: at a charge of 0, a further electron may well be held like the one before it, but this method can't show by how much. It isn't known whether the defect can turn negative.", "Counting from the valence-band top, the study from r²SCAN's energies, in the same gap, has (+3/+2) at 0.59 eV; (+2/+1) at 1.01 eV; (+1/0) not settled.", "At a charge of +3, it has 4 Se at 2.42 Å, where Mg had 4 Se at 2.53 Å. At a charge of +2, with one unpaired electron and 86% of the atoms' spin on one Ta, it has 4 Se at 2.46 Å, where Mg had 4 Se at 2.53 Å. At a charge of +1, with two unpaired electrons and 87% of the atoms' spin on one Ta, it has 4 Se at 2.51 Å, where Mg had 4 Se at 2.53 Å.", "The defect's own relaxation in HSE06 gained 0.03 eV at +3, 0.01 eV at +2, 0.01 eV at +1, 0.01 eV at 0, 0.05 eV at −1, 0.03 eV at −2 and 0.04 eV at −3.", "At a charge of +2 the defect can capture an electron from the conduction-band bottom, which frees 1.53 eV. The atoms then move, by 1.7 amu^½ Å in mass-weighted distance, and give 0.26 eV to phonons, so the emission peaks at 1.28 eV. Of that relaxation, 0.07 eV is the correction for the cell's size, mostly for the ions' polarisation beyond it. The motion and its forces are only those within the cell. By the forces that set off that motion, the phonons' mean energy is 26 meV, and so the Huang–Rhys factor is 10.0. That makes the band 0.19 eV wide at half its height in the cold, and 0.28 eV at 300 K. The two states' parabolas cross 1.6 eV up, which is the classical barrier to capture without light. Any error in HSE06's gap passes into these energies. Stiff modes rule the phonons' mean energy, so the Huang–Rhys factor is a lower bound. This isn't the light of a transition within Ta's own d or f shells, which wasn't calculated. In our one test, HSE06 put the emission of C in GaN 0.6 eV too low.", "These further numbers aren't settled. By HSE06's own states, at +3, +2, +1, 0, −1, −2 and −3, (+1/0) lies 0.14 eV inside the conduction band.", "HSE06 often makes so wide a gap too narrow, by a few tenths of an eV or, in the widest, by over 2 eV, so levels may lie further from one edge or both than is given, and one just inside the true gap may be missed.", "The functionals r²SCAN, HSE06 and DD-RSH-CAM agree that this defect can turn positive (a donor level), and that it is stable at a charge of +3, +2, +1 and 0. A level counts here however deep it is, and needn't dope the crystal. Further charges may be stable in r²SCAN and HSE06. Of the levels that can be compared, (+3/+2) differs most: r²SCAN, HSE06 and DD-RSH-CAM put it 24%, 16% and 15% of the way up their gaps, and differ by 9% of the gap. Levels that aren't settled in r²SCAN, HSE06 or DD-RSH-CAM are left out of this comparison, and the functionals may differ more on those. These results aren't independent: each hybrid starts from r²SCAN's structures and spins and tries no other charge, and r²SCAN takes HSE06's band edges.", "Across a series of dopants on Mg's site in this crystal, r²SCAN and HSE06 agree on the trend of the levels that both give as values. Among 6 dopants, 12 pairs of those levels have the same charges and lie at least 5% of the gap apart in some functional, and both put 12 of these pairs in the same order. That leaves out any level that one of them doesn't settle, on which they may agree less. On whether a dopant can turn positive, negative, both or neither anywhere in the gap, they agree for 6 of the 6 whose stable charges both give. DD-RSH-CAM has too few of those levels to be compared."]}, "run_times": {"this_property": ["Our DFT code, r²SCAN single point (16 atoms, 3×3×3 k-mesh): 11 s on 4 vCPUs (AMD EPYC).", "Our DFT code, HSE06 single point with band energies (16 atoms, 3×3×3 k-mesh, bands at 1 k-point): 47 s on 16 vCPUs (AMD EPYC).", "Our DFT code, r²SCAN single point with band energies (16 atoms, 4×4×4 k-mesh, bands at 4 k-points): 15 s on 4 vCPUs (AMD EPYC).", "Our DFT code, r²SCAN DFPT Γ-point phonons, permittivity and Born charges with their ground state (16 atoms, 4×4×4 k-mesh, further k-points of its own for the field's response): 81 s on 16 vCPUs (AMD EPYC).", "pydefect, finite-size charge corrections, 45 runs: 1 to 3 s each on 4 vCPUs, summing to 1.8 min.", "Its runs, timed or not, include those on the perfect crystal, and the semilocal search for the defect's structures."]}}